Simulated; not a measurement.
{"formula": "BiGeF7", "space_group": "P2_1", "property": "Seebeck coefficient against doping and temperature", "of": {"carriers": "holes"}, "method": {"name": "Boltzmann equation at a constant relaxation time, on HSE06's bands with spin–orbit coupling, as our own script fitted them to its levels and r²SCAN's", "program": "The DFT code and BoltzTraP2 26.3.1", "known_error": "In our only tests with gaps over 1 eV in r²SCAN, on three oxides and TiCoSb, whose gaps reach 2.2 eV, it fell short of all 14 measured coefficients, typically by a third."}, "notes": ["BoltzTraP2 interpolated the bands from 225 k-points that symmetry leaves distinct, and misses further points near the edges by about 1 meV.", "Each mass is that of one parabolic band with as many holes and the same conductivity or Seebeck coefficient.", "The values without an axis are for grains of all orientations side by side. In so low a symmetry the axes are the conductivity's principal ones, which are found anew at each doping and temperature.", "While one sign of carrier conducts, the coefficient depends on how the relaxation time changes with energy, and not on its length. The second set of values has scattering in proportion to the density of states, which in doped crystals missed measurements by more, nearly always falling short, and sometimes had the wrong sign.", "The highest power factor is sought among the dopings of 10¹⁷ to 10²¹ per cm³ that give the coefficient the carriers' own sign, and leave the Fermi level within 0.5 eV of the gap.", "Doping only moves the Fermi level in the static crystal's bands, which is crude at 10²¹ per cm³. Phonon drag and polarons are left out, and whether the crystal can be so doped or so heated isn't calculated.", "The remaining notes are on the crystal's structure and ground state.", "Without spin–orbit coupling, the gap in r²SCAN of a compound of Pb, Bi or Po can be far wider than the real one, as it is in PbTe and Bi₂Te₃.", "With spin–orbit coupling a gap in r²SCAN is usually too narrow, so it needn't be nearer the real one than the gap without."], "structure": {"cell": {"a": 5.972, "b": 5.356, "c": 8.046, "beta": 100.42}, "sites": [["Bi", "2a", 0.1673, 0, 0.1833], ["Ge", "2a", 0.3004, 0.0203, 0.7191], ["F", "2a", 0.0474, 0.8403, 0.7177], ["F", "2a", 0.0884, 0.6513, 0.0335], ["F", "2a", 0.1323, 0.3064, 0.7168], ["F", "2a", 0.2492, 0.0163, 0.4943], ["F", "2a", 0.357, 0.039, 0.9489], ["F", "2a", 0.4523, 0.7126, 0.2842], ["F", "2a", 0.4762, 0.7482, 0.732]], "relaxed_in": "r²SCAN", "starting_structure": "a guess, made by putting other elements into another crystal's structure, and relaxing or resizing it with learned potentials"}, "values": {"net_doping_per_cm3": [1e+18, 1e+19, 1e+20, 1e+21], "seebeck_coefficient_microvolt_per_K": {"300 K": [531, 335, 153, 46], "600 K": [627, 430, 238, 89], "900 K": [685, 487, 292, 121]}, "seebeck_coefficient_with_scattering_by_density_of_states_microvolt_per_K": {"300 K": [478, 282, 108, 4], "600 K": [565, 368, 177, 27], "900 K": [617, 419, 225, 57]}, "seebeck_coefficient_by_axis_microvolt_per_K": {"best conducting": {"300 K": [531, 334, 153, 46], "600 K": [627, 429, 238, 85], "900 K": [680, 482, 287, 111]}, "second": {"300 K": [531, 334, 152, 48], "600 K": [630, 432, 242, 103], "900 K": [697, 499, 305, 143]}, "third": {"300 K": [534, 337, 155, 43], "600 K": [627, 429, 238, 85], "900 K": [684, 486, 291, 121]}}, "conductivity_over_relaxation_time_1e18_per_ohm_m_s": {"300 K": [0.025, 0.25, 2.4, 19], "600 K": [0.022, 0.22, 2.2, 17], "900 K": [0.019, 0.19, 1.9, 15]}, "conductivity_over_relaxation_time_by_axis_1e18_per_ohm_m_s": {"best conducting": {"300 K": [0.049, 0.49, 4.7, 37], "600 K": [0.044, 0.44, 4.2, 33], "900 K": [0.037, 0.37, 3.6, 29]}, "second": {"300 K": [0.017, 0.17, 1.7, 13], "600 K": [0.015, 0.15, 1.5, 12], "900 K": [0.014, 0.14, 1.3, 12]}, "third": {"300 K": [0.0092, 0.092, 0.9, 7.0], "600 K": [0.0084, 0.084, 0.81, 6.3], "900 K": [0.0072, 0.072, 0.7, 5.6]}}, "fermi_level_below_the_valence_band_top_eV": {"300 K": [-0.1, -0.03, 0.04, 0.23], "600 K": [-0.25, -0.13, 0.0, 0.2], "900 K": [-0.43, -0.25, -0.06, 0.18]}, "conductivity_mass_in_electron_masses": {"300 K": [1.1, 1.1, 1.2, 1.5], "600 K": [1.3, 1.3, 1.3, 1.6], "900 K": [1.4, 1.5, 1.5, 1.8]}, "seebeck_mass_in_electron_masses": {"300 K": [1.3, 1.3, 1.4, 1.6], "600 K": [1.4, 1.4, 1.4, 1.6], "900 K": [1.5, 1.5, 1.5, 1.5]}, "highest_power_factor_over_relaxation_time_1e10_W_per_m_K2_s": {"300 K": 5.7, "600 K": 16, "900 K": 24}, "doping_at_that_power_factor_per_cm3": {"300 K": 1e+20, "600 K": 4e+20, "900 K": 6e+20}, "seebeck_coefficient_at_that_power_factor_microvolt_per_K": {"300 K": 135, "600 K": 140, "900 K": 159}, "gap_of_these_bands_eV": 5.36}, "ground_state": {"method": "r²SCAN", "program": "dft", "energy_above_hull_meV_per_atom": 0, "magnetic_order": "none"}, "notes_on_the_results": {"notes": ["The bands are r²SCAN's, corrected by a fit to HSE06's own levels at 38 k-points. Near the edges the fit misses a point that is left out of it by about 3 meV, on average.", "The bands have a gap of 5.36 eV, against a gap of 4.51 eV in r²SCAN with spin–orbit coupling.", "Within 0.3 eV of their top, the valence bands have maxima at Γ (one valley)."]}, "run_times": {"this_property": ["r²SCAN+SOC single point with band energies, 6 runs (18 atoms, 36 k-points): from 16 s (bands at 8 k-points) to 75 s (bands at 68 k-points) on 16 vCPUs (AMD EPYC), summing to 3.9 min.", "Gaussian-process model of a hybrid's correction to the bands, 3 runs: 1 to 2 s each on 4 vCPUs (Intel Xeon), summing to 4 s.", "HSE06+SOC single point with band energies, 3 runs (18 atoms, 18 k-points, light settings): from 2.7 min (bands at 9 k-points) to 2.9 min (bands at 12 k-points) on 16 vCPUs (AMD EPYC), summing to 8.4 min.", "BoltzTraP2, band interpolation and Boltzmann transport (18 atoms, 8 bands, 225 irreducible k-points): 5 s on 4 vCPUs (Intel Xeon).", "BoltzTraP2, band interpolation and search for valleys (18 atoms, 8 bands, 225 irreducible k-points): 2 s on 4 vCPUs (Intel Xeon).", "Together these used 3.3 vCPU-hours."]}}